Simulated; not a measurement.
{"formula": "Pr2Ir2O7", "space_group": "Fd-3m", "property": "a calculation that gave no result", "of": {"calculation": "small strains"}, "method": {"name": "small strains, for the crystal as relaxed in r²SCAN", "program": "Our DFT code for the ground state"}, "notes": ["The remaining notes are on the crystal's structure and ground state.", "Pr is calculated as trivalent, with its 4f electrons held in the core, so their moment and levels are left out. Its PAW file is pslibrary's, regenerated with an added f projector that was set by agreement with VASP.", "Without a U, r²SCAN can turn an insulating oxide or halide with moments into a metal.", "r²SCAN can give a metal moments that are too large, or that the real one lacks, and can choose the wrong order."], "caution": "The crystal's structure or ground state is in some doubt; see the notes after the results.", "structure": {"origin_choice": 2, "cell": {"a": 10.446}, "sites": [["Pr", "16c", 0, 0, 0], ["Ir", "16d", 0.5, 0.5, 0.5], ["O", "8a", 0.125, 0.125, 0.125], ["O", "48f", 0.4201, 0.125, 0.125]], "relaxed_in": "r²SCAN", "starting_structure": "a calculated one from the Materials Project"}, "ground_state": {"method": "r²SCAN", "program": "our DFT code", "energy_above_hull_meV_per_atom": 13, "magnetic_order_without_4f_moments": "antiferromagnetic", "kind_of_order_is_decided_in_this_method": false}, "notes_on_the_results": {"notes": ["A strained cell's calculation didn't finish.", "The remaining notes are on the crystal's structure and ground state.", "The magnetic order is undecided, since the lowest states are too close to rank with confidence.", "The ground state leaves out spin–orbit coupling, which is strong on Ir, and can change or remove the moments, and with them the order and any gap.", "A further run with spin–orbit coupling ended with markedly other moments than the ground state's, which may or may not be the coupling's doing."]}, "run_times": {"this_calculation": ["Our DFT code, r²SCAN relaxation in a fixed cell for the elastic constants, 4 runs (44 atoms, 486 k-points, spin-polarised): from 6.4 min (7 steps) to 21 min (11 steps) on 16 vCPUs (AMD EPYC), summing to 45 min.", "Our DFT code, r²SCAN relaxation in a fixed cell for the elastic constants (44 atoms, 486 k-points, spin-polarised, 4 steps): 19 min on 16 vCPUs (AMD EPYC).", "Our DFT code, r²SCAN relaxation in a fixed cell for the elastic constants (44 atoms, 486 k-points, spin-polarised, 10 steps): 49 min on 32 vCPUs (AMD EPYC).", "Our DFT code, r²SCAN relaxation in a fixed cell for the elastic constants, with its SCF unconverged (44 atoms, 486 k-points, spin-polarised, 1 step): 11 h on 16 vCPUs (AMD EPYC).", "Our DFT code, r²SCAN relaxation in a fixed cell for the elastic constants, unfinished (44 atoms, 486 k-points, spin-polarised): 13 h on 16 vCPUs (AMD EPYC).", "Together these used 422 vCPU-hours."]}}